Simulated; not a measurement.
{"formula": "Mo2NCl8", "space_group": "P2/c", "property": "effective masses", "method": {"name": "r²SCAN+U+rVV10 without spin–orbit coupling or phonons, as the bare bands' conductivity masses, averaged over each edge's carriers at 300 K", "program": "The DFT code and BoltzTraP2 26.3.1"}, "notes": ["A carrier's mass is the harmonic mean over directions.", "The distance to the next band is the least at one k-point, among the states within 0.1 eV of the edge.", "The moments are held in their order, which a real crystal may have lost at 300 K. Another order, even of nearly the same energy, can halve or double a heavy mass.", "Values are capped at 50 mₑ. A heavier mass is only rough, and the interpolation's noise can make it far too light.", "These masses can depend strongly on the U, and with the same U two codes differed by a quarter in one of our tests. Real carriers in such a crystal may hop as small polarons, which are left out.", "The remaining notes are on the crystal's structure and ground state.", "A real form can lie above another if it is made at high pressure or temperature. DFT can also misrank two forms, as r²SCAN puts rutile above anatase, and hcp Co above bcc.", "r²SCAN+U+rVV10 can choose the wrong magnetic order, or give one to a crystal that really has none.", "A U can give moments to a compound with one d electron that really has none, as it does the metal SrVO₃, and VO₂, whose ions really pair."], "caution": "Some of these results are doubtful; see the notes after them.", "structure": {"cell": {"a": 10.021, "b": 6.267, "c": 17.819, "beta": 101.96}, "sites": [["Mo", "4g", 0.0598, 0.0486, 0.161], ["Mo", "4g", 0.3916, 0.176, 0.6245], ["N", "4g", 0.2018, 0.0567, 0.6416], ["Cl", "2e", 0, 0.7651, 0.25], ["Cl", "2f", 0.5, 0.0128, 0.25], ["Cl", "4g", 0.053, 0.3657, 0.1002], ["Cl", "4g", 0.1001, 0.1183, 0.9293], ["Cl", "4g", 0.1663, 0.1974, 0.2826], ["Cl", "4g", 0.2841, 0.3232, 0.5118], ["Cl", "4g", 0.3431, 0.4388, 0.7009], ["Cl", "4g", 0.4008, 0.3047, 0.8869], ["Cl", "4g", 0.4112, 0.1555, 0.0771]], "relaxed_in": "r²SCAN+U+rVV10 (U = 2.7 eV on Mo)", "starting_structure": "a measured one from the Crystallography Open Database"}, "values": {"electron_mass_mₑ": 32, "electron_masses_by_direction_mₑ": {"at 3° from c": 19, "along b": 29, "at 3° from the normal to the bc plane": "over 50"}, "electron_density_of_states_mass_mₑ": 9.8, "effective_density_of_conduction_states_at_300_K_per_cm3": 7.7e+20, "distance_to_the_next_conduction_band_of_its_spin_eV": 0.0, "hole_mass_mₑ": 20, "hole_masses_by_direction_mₑ": {"at 19° from a": 10, "at 19° from the normal to the ab plane": 28, "along b": 47}, "hole_density_of_states_mass_mₑ": 8.2, "effective_density_of_valence_states_at_300_K_per_cm3": 5.9e+20, "distance_to_the_next_valence_band_of_its_spin_eV": 0.0}, "ground_state": {"method": "r²SCAN+U+rVV10", "program": "dft", "energy_above_hull_meV_per_atom": 199, "magnetic_order": "antiferromagnetic"}, "notes_on_the_results": {"notes": ["Electrons: 18.9 mₑ at 3° from c, 28.8 along b and 160 at 3° from the normal to the bc plane, with a harmonic mean of 32.0. Their density-of-states mass, with all bands and valleys, is 9.82 mₑ. At the edge's own wavevector, the next band of its spin lies 0.06 eV higher. Among the states within 0.1 eV of the edge, that vertical distance falls to zero.", "The magnetic cell is twice as large as the crystal's primitive cell. That folds the bands, so the next band can be the same one, brought from another wavevector.", "A check of the slopes at some points suggests that the interpolation makes the electrons about 11% too heavy.", "The remaining notes are on the crystal's structure and ground state.", "The crystal's relaxation began in space group Pc with 44 atoms in the primitive cell, and ended within 0.03 Å of the higher symmetry of space group P2/c.", "Another structure of this formula, one built by analogy with a form of W₂NCl₈, in space group P-1, lies 11 meV per atom below the crystal.", "The gap in r²SCAN+U+rVV10 may be too narrow, but a U on Mo or W can also open a gap in a crystal that is really a metal."], "on_the_method": {"known_error": "We have no test on magnets or on bands as narrow as its electrons' and holes', whose masses depend strongly on the functional and the U, and whose real carriers often hop as small polarons."}}, "run_times": {"this_property": ["r²SCAN+U+rVV10 single point with band energies, 9 runs (88 atoms, 24 k-points, spin-polarised): from 2.1 min (bands at 1 k-point) to 19 min (bands at 108 k-points) on 16 vCPUs (AMD EPYC), summing to 2.1 h.", "BoltzTraP2, band interpolation and Boltzmann transport (88 atoms, 24 bands, 65 irreducible k-points): 3 s on 4 vCPUs (AMD EPYC).", "Together these used 34 vCPU-hours."]}}